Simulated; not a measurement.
{"formula": "MnPtZn", "space_group": "Imm2", "property": "magnetic ground state among collinear orders", "method": {"name": "r²SCAN", "program": "dft", "known_error": "On metals of V to Ni other than oxides and halides in our tests, it told rightly whether a magnet has a net moment or is an antiferromagnet in 82 of 96, made strong magnets' net moments 14% too large on average, and gave moments to 13 of 22 that have no magnetic order. Its competing phases and elements may have used any of our builds. Put on one zero, their energies agreed within 0.13 meV per atom in nine of ten, but about one magnetic run in fifty ended in another state."}, "notes": ["The moments are spins alone, and a site's is that within a sphere whose radius is about 0.4 of its atom's shortest bond.", "The values with spin–orbit coupling rest on a further run, with no atom moved and the spins started along c. All the others leave it out.", "Plain r²SCAN's moments in the antiferromagnetic metals that we tested were about right where the measured ones are large, but 1 to 2 μB too high where those are about 2 μB or less. Plain r²SCAN also gives moments, small or large, to many metals that have no magnetic order.", "r²SCAN's large moments on Mn made several metals' volumes over 5% too large in our tests."], "caution": "Some of these results are doubtful; see the notes after them.", "structure": {"cell": {"a": 2.831, "b": 3.739, "c": 8.191}, "sites": [["Mn", "2a", 0, 0, 0], ["Pt", "2a", 0, 0, 0.3357], ["Zn", "2a", 0, 0, 0.6711]], "relaxed_in": "r²SCAN", "starting_structure": "a calculated one from the Alexandria database"}, "values": {"magnetic_order": "antiferromagnetic", "kind_of_order_is_decided_in_this_method": true, "net_moment_μB_per_formula_unit": 0.0, "site_moments_μB": {"Mn": [3.97, -3.97], "Pt": [0.21, -0.21, 0.04, -0.04], "Zn": [0.04, -0.04, 0.0]}, "with_spin_orbit": {"sizes_of_spin_moments_μB": {"Mn": 3.97, "Pt": {"from": 0.04, "to": 0.21}}}, "without_it_on_the_same_k_points": {"sizes_of_spin_moments_μB": {"Mn": 3.97, "Pt": {"from": 0.04, "to": 0.21}}}, "list_of_orders": [{"order": "the ground state's order (spins opposed in half of the Mn–Mn pairs at 2.88 Å, none at 3.67 Å and 1/4 at 4.73 Å)", "energy_meV_per_magnetic_atom": -5.5}, {"order": "parallel spins", "energy_meV_per_magnetic_atom": 0}, {"order": "spins opposed in all of the Mn–Mn pairs at 2.88 Å, none at 3.67 Å and half at 4.73 Å", "energy_meV_per_magnetic_atom": 35}, {"order": "spins opposed in half of the Mn–Mn pairs at 2.88 Å, half at 3.67 Å and 1/4 at 4.73 Å", "energy_meV_per_magnetic_atom": 49}]}, "ground_state": {"method": "r²SCAN", "program": "dft", "energy_above_hull_meV_per_atom": 36}, "notes_on_the_results": {"notes": ["By their coarse meshes of k-points, the list's energies can be several meV off.", "Spins are opposed in half of the Mn–Mn pairs at 2.83 Å and in none at 3.74 Å. The spins form (101) layers 2.7 Å apart, two up and two down.", "This is the lowest state found from nine collinear starts. The list's distances and energies, per Mn, are from rougher runs with fewer k-points, on the structure relaxed from parallel spins. With the two compared states relaxed and with the full k-points, this state lies 16.3 meV per Mn below parallel spins. The list leaves out further states, from +57 up.", "By our own fit to the orders' energies, the couplings compete. So a non-collinear order, which this search leaves out, may be lower.", "In its magnetic order, a distortion strains the crystal by up to 0.4% and shifts atoms by up to 0.03 Å, which is averaged out in the structure that is given."]}}